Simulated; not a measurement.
{"series": "Core levels after a step on bare InP(110): HfL₄ dissociates at its bond to L", "what_changes": "the ligand L", "about": "These values are gathered from the members' own records, and the series may have further members that aren't given here. A pair of members is compared in the methods that have both. The methods disagree on it if two put it in opposite orders, each by more than any stated margin, and it's otherwise too close to tell if one is within that margin. Signs are counted likewise. A percentage is null where the mean size is within the margin. Agreement between methods doesn't show that they're right.", "quantities": [{"quantity": "Hf 4f7/2 binding energy from the clean face's vacuum level, in eV", "methods_and_checks": ["Plane-wave PAW DFT in VASP 6.6.1, as the difference of total energies with and without a core hole, corrected on a surface for the hole's periodic images. Each functional takes the same structure, which r²SCAN+rVV10 in our DFT code relaxed, mostly from a learned potential's proposal. Each element's binding energies are tied to one measured line, so the functionals' agreement on their size shows little, and it's their changes between members that test them. The runs have a frozen core, and on our test molecules r²SCAN's 2p shifts of Al, Si, P and S were on average 6 to 7% larger than all-electron PySCF's, by up to 0.6 eV, and some metals' were off by as large a share or more. A small shift whose initial- and final-state parts nearly cancel can be off by a larger one. A member with unlike atoms of an element gives the sort that its note names. Unless the quantity names an element, that atom can be of another element from one member to the next, as the one that binds comes first. Outside metals each face has its own zero, its vacuum level, so a change of binding energy between faces includes that of their potentials, and spectra wouldn't show it as it stands. Members can differ in their site and coverage, and their own records have the known errors."], "members": [{"member": "Cl", "note": "4f7/2 of Hf in Cl3Hf, bonded to 3 Cl, and to P of the surface; its own record has a doubt; its sort is unchecked against measurements. Its energy was slow to settle, probably as electrons drifted into a level that the hole pulls down, so every functional's value may include some or all of that transfer.", "r²SCAN": 22.13, "HSE06": 22.17, "PBEsol": 21.71}, {"member": "NMe₂", "note": "4f7/2 of Hf in C6H18HfN3, bonded to 3 N, and to P of the surface; its sort is unchecked against measurements", "r²SCAN": 20.89, "HSE06": 20.85, "PBEsol": 20.57}], "agreement": {"margin": 0.1, "all methods": {"on_each_member's_sign": {"agree": 2, "disagree": 0}, "on_each_pair's_order": {"agree": 1, "disagree": 0}}, "HSE06 against r²SCAN": {"on_each_member's_sign": {"agree": 2, "disagree": 0}, "on_each_pair's_order": {"agree": 1, "disagree": 0}, "mean_difference": 0.0, "mean_absolute_difference_as_percent_of_the_mean_size": 0.2, "mean_absolute_difference_in_changes_between_members_as_percent_of_their_mean_size": 6.5}, "PBEsol against r²SCAN": {"on_each_member's_sign": {"agree": 2, "disagree": 0}, "on_each_pair's_order": {"agree": 1, "disagree": 0}, "mean_difference": -0.37, "mean_absolute_difference_as_percent_of_the_mean_size": 1.7, "mean_absolute_difference_in_changes_between_members_as_percent_of_their_mean_size": 8.1}}}, {"quantity": "shift from the substrate's own line, of a surface atom that the species has changed, in eV", "methods_and_checks": ["Plane-wave PAW DFT in VASP 6.6.1, as the difference of total energies with and without a core hole, corrected on a surface for the hole's periodic images. Each functional takes the same structure, which r²SCAN+rVV10 in our DFT code relaxed, mostly from a learned potential's proposal. Each element's binding energies are tied to one measured line, so the functionals' agreement on their size shows little, and it's their changes between members that test them. The runs have a frozen core, and on our test molecules r²SCAN's 2p shifts of Al, Si, P and S were on average 6 to 7% larger than all-electron PySCF's, by up to 0.6 eV, and some metals' were off by as large a share or more. A small shift whose initial- and final-state parts nearly cancel can be off by a larger one. A member with unlike atoms of an element gives the sort that its note names. Unless the quantity names an element, that atom can be of another element from one member to the next, as the one that binds comes first. Outside metals each face has its own zero, its vacuum level, so a change of binding energy between faces includes that of their potentials, and spectra wouldn't show it as it stands. Members can differ in their site and coverage, and their own records have the known errors."], "members": [{"member": "Cl", "note": "3d5/2 of surface In bonded to 3 P, and to Cl of the species; its sort is unchecked against measurements", "r²SCAN": 0.07, "HSE06": 0.08, "PBEsol": 0.06}, {"member": "NMe₂", "note": "3d5/2 of surface In bonded to 3 P, and to N of the species; its sort is unchecked against measurements", "r²SCAN": -0.28, "HSE06": -0.26, "PBEsol": -0.25}], "agreement": {"margin": 0.1, "all methods": {"on_each_member's_sign": {"agree": 1, "disagree": 0, "too_close_to_tell": 1}, "on_each_pair's_order": {"agree": 1, "disagree": 0}}, "HSE06 against r²SCAN": {"on_each_member's_sign": {"agree": 1, "disagree": 0, "too_close_to_tell": 1}, "on_each_pair's_order": {"agree": 1, "disagree": 0}, "mean_difference": 0.015, "mean_absolute_difference_as_percent_of_the_mean_size": 8.6, "mean_absolute_difference_in_changes_between_members_as_percent_of_their_mean_size": 2.9}, "PBEsol against r²SCAN": {"on_each_member's_sign": {"agree": 1, "disagree": 0, "too_close_to_tell": 1}, "on_each_pair's_order": {"agree": 1, "disagree": 0}, "mean_difference": 0.01, "mean_absolute_difference_as_percent_of_the_mean_size": 11.4, "mean_absolute_difference_in_changes_between_members_as_percent_of_their_mean_size": 11.4}}}]}